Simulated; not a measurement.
{"formula": "C4H32N2O20P4Zn", "space_group": "P-1", "property": "refractive index and optical absorption", "method": {"name": "r²SCAN+rVV10 by independent particles, moved to HSE06's gap, without excitons, local fields, phonons or spin–orbit coupling", "program": "dft", "known_error": "In our tests on three crystals of molecules or rare-gas atoms the refractive index was 6 to 9% too high, partly because their relaxed cells are denser than the measured ones."}, "notes": ["The onsets rest on HSE06's gap, which is too narrow in such crystals, and leave out excitons, which lower a real edge and so take back much of that error, or reverse it. In our two tests, that gap lay 0.3 and 0.4 eV above the measured edge of absorption.", "The remaining notes are on the crystal's structure and ground state.", "In a crystal of molecules, the gap in r²SCAN+rVV10 was typically 35 to 45% narrower than by G₀W₀ in our tests."], "values": {"refractive_index_at_long_wavelengths": 1.54, "electronic_permittivity": 2.39, "refractive_index_at_589_nm": 1.55, "refractive_index_at_589_nm_by_polarisation": {"at 34° from a": 1.54, "at 29° from c": 1.54, "at 13° from b": 1.58}, "birefringence_at_long_wavelengths": 0.036, "birefringence_at_589_nm": 0.036, "abbe_number": 78, "onset_of_direct_absorption_at_1_per_μm_eV": 7.81, "onset_above_band_gap_eV": 0.61, "onset_of_direct_absorption_at_10_per_μm_eV": 8.63, "direct_absorption_at_589_nm_per_μm": 0, "efficiency_of_an_ideal_solar_cell_0.5_μm_thick_by_direct_absorption_percent": 0.0}, "structure": {"cell": {"a": 5.6, "b": 9.28, "c": 10.592, "alpha": 96.63, "beta": 90.81, "gamma": 101.69}, "sites": [["N", "2i", 0.3929, 0.2887, 0.7226], ["H", "2i", 0.1299, 0.5923, 0.7687], ["H", "2i", 0.1876, 0.4528, 0.4528], ["H", "2i", 0.1686, 0.0162, 0.3484], ["H", "2i", 0.2003, 0.9145, 0.7906], ["H", "2i", 0.2088, 0.4777, 0.0352], ["H", "2i", 0.2327, 0.1904, 0.3842], ["H", "2i", 0.2183, 0.9449, 0.5703], ["H", "2i", 0.3023, 0.131, 0.1767], ["H", "2i", 0.3164, 0.2327, 0.0655], ["H", "2i", 0.3434, 0.8718, 0.9031], ["H", "2i", 0.3386, 0.1736, 0.6999], ["H", "2i", 0.372, 0.5691, 0.6677], ["H", "2i", 0.407, 0.5656, 0.8342], ["H", "2i", 0.4586, 0.9461, 0.6479], ["H", "2i", 0.5088, 0.3284, 0.6529], ["H", "2i", 0.5063, 0.3111, 0.8039], ["Zn", "1a", 0, 0, 0], ["C", "2i", 0.1819, 0.366, 0.736], ["C", "2i", 0.2788, 0.5336, 0.7523], ["P", "2i", 0.0086, 0.6924, 0.4117], ["P", "2i", 0.0218, 0.3072, 0.8786], ["O", "2i", 0.0139, 0.8582, 0.1328], ["O", "2i", 0.0874, 0.8575, 0.4269], ["O", "2i", 0.1805, 0.3501, 0.4817], ["O", "2i", 0.1785, 0.8756, 0.8735], ["O", "2i", 0.2003, 0.6247, 0.106], ["O", "2i", 0.2041, 0.6017, 0.4118], ["O", "2i", 0.2199, 0.3755, 0.9896], ["O", "2i", 0.2717, 0.1086, 0.3273], ["O", "2i", 0.3063, 0.9837, 0.6524], ["O", "2i", 0.3356, 0.1351, 0.0849]], "relaxed_in": "r²SCAN+rVV10", "starting_structure": "a measured one from the Crystallography Open Database"}, "ground_state": {"method": "r²SCAN+rVV10", "program": "dft", "energy_above_hull_meV_per_atom": 66, "magnetic_order": "none"}, "notes_on_the_results": {"notes": ["Every transition is moved up by 1.39 eV, which makes the least direct gap 7.20 eV, as in HSE06. That is also its band gap.", "The transition across r²SCAN+rVV10's least direct gap, at Γ, is forbidden or nearly so: its Kane energy 2|p|²/m is under 0.01 eV. The first transition at that point whose mean Kane energy is 1 eV or more lies 1.89 eV higher.", "Direct absorption that is under 1 per μm, but can still matter in a thick piece, begins at the least direct gap of 7.20 eV.", "Some polarisation reaches 1 per μm at 7.74 eV, and at 8.08 eV all of them do, a spread of 0.35 eV. The first polarisation lies at 34° from c and the last at 29° from b, 82° apart.", "Up to 14 eV, the mean ε₂, smoothed by 0.1 eV, has a peak of 2.7 at 12.4 eV."]}, "run_times": {"this_property": ["HSE06 single point with band energies (63 atoms, 12 k-points, bands at 4 k-points): 27 s on 16 vCPUs (AMD EPYC).", "r²SCAN+rVV10 single point with independent-particle optics (63 atoms, 36 k-points, 18-point k-mesh for the optics, 252 bands, k·p interpolation between the k-points): 1.7 min on 16 vCPUs (Intel Xeon).", "r²SCAN+rVV10 single point with independent-particle optics (63 atoms, 36 k-points, 1 k-point for the optics, 103 empty bands): 45 s on 16 vCPUs (Intel Xeon).", "Together these used 46 vCPU-minutes."]}}